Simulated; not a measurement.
{"material": "amorphous Si₅₄B₄₀Li₆ oxide", "family": "silicate glasses and oxynitrides", "design": {"base": "Si", "second": "Li", "second_percent": 6, "third": "B", "third_percent": 40, "fourth": null, "fourth_percent": 0, "nitrogen": 0}, "nominal_atomic_percent": {"B": 14.76, "Li": 2.21, "O": 63.1, "Si": 19.93}, "method": "One cell of this glass, which learned potentials quenched from the melt and DFT then relaxed. One cell's values scatter about the glass's. Springs kept the hot anions from pairing. So fast a quench leaves more disorder than a real glass has, and the composition may really crystallise or unmix. VASP then calculated the cells in r²SCAN+rVV10 at one k-point, without spin. A cell counts as relaxed if no force is over 0.15 eV/Å. A learned potential proposes how the ions follow a strain or a field, and directions in which it slides are pinned. That can leave one cell's modulus a fifth too high. The moduli are Voigt's averages, an upper bound. Neighbours are counted within 1.32 times the cation's usual distance to its three nearest anions, and their means are over the cations. The mean bond length averages each kind of bond's median. The formation energy is from the elements' crystals and molecules, whose runs had their own cutoff and k-meshes, with no correction. The electrons' responses are plain r²SCAN's. The spectrum is of independent electrons on a finer mesh, with the empty bands raised by HSE06's shift. Tauc's line is fitted where α is 30,000 to 200,000 per cm, and no gap is given where it ends well below the cells' lowest transitions. The index is at 633 nm, from ε∞ in a finite field, with that spectrum's dispersion.", "check_against_measurements": {"summary": "Against measurements on dense films and bulk glasses of oxides and oxynitrides, this method's mean error, and its root-mean-square error in a change, were: density 1% low and 5% (45 cases); Young's modulus 18% low and 21% (29 cases); index 1% high and 3% (34 cases); dielectric constant κ 3% low and 37% (76 cases); Tauc gap 13% low and 23% (31 cases, and 1 with no value). Over amorphous materials of all sorts, they were 1% high and 2% for 50 bond lengths, and 1% high and 13% for 53 coordination numbers. No formation energy or thermal conductivity was compared.", "properties": {"density": {"bar": "met", "least_change_taken_as_resolved": "12%"}, "Young's modulus": {"bar": "missed, with an error in a change of 21% (23% among films), against a bar of 11% and 64% for predicting no change", "least_change_taken_as_resolved": "26%"}, "refractive index": {"bar": "missed, with an error in a change of 4.1% among films, against a bar of 3.5% and 19% for predicting no change", "least_change_taken_as_resolved": "7%"}, "dielectric constant κ": {"bar": "missed, with an error in a change of 37% (45% among films), against a bar of 15% and 90% for predicting no change", "least_change_taken_as_resolved": "57%"}, "Tauc gap": {"bar": "missed, with an error in a change of 23%, against a bar of 9% and 39% for predicting no change", "least_change_taken_as_resolved": "26%"}, "mean bond length": {"bar": "missed, with an error in a change of 2.7% among films, against a bar of 2% and 22% for predicting no change", "least_change_taken_as_resolved": "4%"}, "mean coordination number": {"bar": "missed, with an error in a change of 13% (15% among films), against a bar of 10% and 69% for predicting no change", "least_change_taken_as_resolved": "17%"}}}, "atoms_in_the_cell": {"B": 15, "Li": 3, "O": 64, "Si": 20}, "density_g_per_cm3": 2.098, "youngs_modulus_gpa": 44.715, "mean_coordination": 3.632, "mean_bond_length_angstrom": 1.564, "formation_energy_ev_per_atom": -2.789, "static_dielectric_constant": 3.843, "refractive_index": 1.466, "tauc_gap_ev": 7.731, "bulk_modulus_gpa": 25.418, "shear_modulus_gpa": 18.526, "electronic_dielectric_constant": 2.127, "hse06_gap_between_levels_at_gamma_ev": 6.665, "failures": [], "structure_from_the_learned_potential": {"cubic_cell_side_angstrom": 11.186, "positions_angstrom": {"B": [[2.223, 8.973, 0.356], [1.346, 4.508, 1.903], [6.333, 8.894, 1.01], [4.879, 6.109, 2.803], [6.579, 0.931, 0.472], [5.222, 9.228, 10.185], [2.817, 9.114, 9.283], [0.739, 2.698, 3.152], [8.851, 5.987, 3.274], [5.676, 5.172, 7.733], [6.651, 10.771, 2.644], [1.509, 6.53, 0.444], [2.74, 7.091, 3.522], [3.535, 5.127, 4.541], [7.664, 8.923, 10.185]], "Li": [[5.26, 3.457, 5.202], [4.226, 7.235, 0.946], [7.296, 6.477, 0.95]], "O": [[8.307, 0.688, 6.024], [10.396, 1.441, 7.428], [6.94, 11.014, 3.96], [2.464, 7.629, 0.455], [10.86, 5.382, 5.708], [10.806, 5.385, 8.299], [0.067, 7.697, 7.028], [1.896, 5.817, 7.084], [5.773, 7.943, 7.473], [0.216, 6.974, 0.995], [9.485, 0.449, 3.78], [8.13, 7.263, 6.627], [6.475, 9.481, 2.232], [1.34, 9.765, 5.966], [6.354, 8.337, 5.012], [4.491, 0.605, 8.637], [10.179, 0.744, 9.928], [7.97, 7.902, 9.211], [6.576, 0.655, 1.815], [0.406, 1.505, 2.581], [4.172, 9.069, 9.338], [8.769, 9.8, 10.37], [0.191, 10.084, 2.989], [9.256, 3.221, 5.873], [7.357, 8.287, 0.364], [2.526, 6.004, 4.344], [3.947, 7.181, 2.879], [6.14, 4.179, 6.851], [7.91, 2.368, 7.884], [7.734, 0.973, 10.948], [2.222, 9.795, 1.429], [8.398, 7.06, 3.958], [9.782, 0.071, 1.216], [5.08, 8.918, 0.367], [5.76, 10.393, 6.681], [1.777, 8.031, 3.446], [2.542, 3.346, 7.844], [5.623, 2.886, 9.065], [3.221, 2.384, 10.144], [0.091, 3.165, 4.268], [9.16, 4.8, 3.85], [10.039, 5.167, 10.777], [3.503, 4.259, 5.614], [2.687, 10.449, 3.895], [5.743, 6.126, 1.833], [1.807, 3.427, 2.627], [6.636, 5.818, 8.428], [0.755, 3.512, 9.802], [5.567, 1.804, 6.602], [8.981, 6.097, 1.885], [3.42, 0.259, 6.225], [2.223, 8.761, 8.122], [1.325, 6.029, 10.264], [2.114, 5.441, 1.304], [2.073, 9.574, 10.328], [1.356, 1.149, 8.802], [11.118, 10.165, 8.137], [6.428, 9.624, 9.751], [3.87, 8.886, 5.711], [4.338, 5.375, 7.85], [11.142, 4.556, 1.867], [5.36, 1.234, 11.113], [4.689, 5.092, 3.792], [8.739, 9.412, 5.106]], "Si": [[7.187, 7.294, 7.979], [4.664, 1.763, 9.773], [11.053, 0.533, 8.6], [0.153, 5.039, 9.787], [0.835, 9.083, 7.35], [10.178, 4.142, 4.924], [1.711, 9.573, 2.93], [3.031, 4.702, 7.137], [10.567, 0.244, 2.606], [9.106, 0.06, 10.925], [2.83, 10.129, 5.467], [6.387, 2.771, 7.65], [5.41, 8.874, 6.218], [0.296, 6.093, 7.016], [8.372, 10.948, 4.714], [4.794, 0.431, 7.057], [9.021, 1.916, 6.78], [10.366, 5.751, 1.078], [1.933, 2.611, 9.174], [7.942, 8.0, 5.183]]}}, "structure_relaxed_by_dft": {"cubic_cell_side_angstrom": 11.187, "positions_angstrom": {"B": [[2.239, 9.003, 0.326], [1.378, 4.544, 1.927], [6.273, 8.796, 1.02], [4.895, 6.151, 2.831], [6.602, 0.875, 0.43], [5.221, 9.222, 10.166], [2.831, 9.144, 9.253], [0.755, 2.725, 3.175], [8.864, 6.002, 3.285], [5.673, 5.194, 7.768], [6.625, 10.643, 2.628], [1.515, 6.546, 0.423], [2.728, 7.108, 3.514], [3.54, 5.165, 4.57], [7.671, 8.932, 10.219]], "Li": [[5.282, 3.535, 5.198], [4.187, 7.132, 0.903], [7.326, 6.43, 0.936]], "O": [[8.262, 0.707, 5.991], [10.372, 1.424, 7.397], [6.93, 10.938, 3.933], [2.459, 7.649, 0.389], [10.841, 5.394, 5.716], [10.793, 5.371, 8.305], [0.052, 7.693, 7.028], [1.882, 5.82, 7.101], [5.788, 7.946, 7.484], [0.219, 6.998, 0.973], [9.467, 0.441, 3.765], [8.144, 7.25, 6.642], [6.363, 9.354, 2.264], [1.344, 9.752, 5.949], [6.363, 8.319, 5.028], [4.495, 0.608, 8.637], [10.19, 0.732, 9.899], [7.979, 7.933, 9.219], [6.623, 0.473, 1.735], [0.413, 1.534, 2.61], [4.19, 9.102, 9.288], [8.781, 9.793, 10.445], [0.2, 10.115, 2.984], [9.24, 3.224, 5.865], [7.337, 8.254, 0.375], [2.515, 6.021, 4.344], [3.939, 7.205, 2.875], [6.138, 4.205, 6.874], [7.894, 2.37, 7.881], [7.759, 0.993, 10.912], [2.228, 9.798, 1.42], [8.418, 7.073, 3.972], [9.82, 0.134, 1.201], [5.046, 8.826, 0.325], [5.767, 10.398, 6.679], [1.758, 8.041, 3.425], [2.546, 3.351, 7.861], [5.602, 2.897, 9.072], [3.207, 2.361, 10.157], [0.103, 3.196, 4.287], [9.16, 4.807, 3.848], [10.037, 5.157, 10.795], [3.511, 4.296, 5.643], [2.71, 10.441, 3.885], [5.759, 6.153, 1.852], [1.826, 3.459, 2.65], [6.638, 5.836, 8.467], [0.736, 3.483, 9.801], [5.553, 1.822, 6.603], [9.001, 6.119, 1.895], [3.418, 0.247, 6.232], [2.211, 8.755, 8.117], [1.322, 5.991, 10.266], [2.14, 5.485, 1.323], [2.112, 9.629, 10.308], [1.354, 1.143, 8.756], [11.111, 10.161, 8.111], [6.439, 9.66, 9.795], [3.878, 8.878, 5.716], [4.334, 5.387, 7.891], [11.17, 4.595, 1.884], [5.375, 1.213, 11.105], [4.712, 5.151, 3.84], [8.743, 9.418, 5.139]], "Si": [[7.203, 7.3, 7.995], [4.66, 1.759, 9.783], [11.05, 0.528, 8.565], [0.139, 5.011, 9.789], [0.83, 9.076, 7.334], [10.169, 4.152, 4.932], [1.714, 9.588, 2.919], [3.029, 4.717, 7.17], [10.574, 0.274, 2.608], [9.127, 0.078, 10.923], [2.838, 10.122, 5.461], [6.371, 2.784, 7.657], [5.418, 8.874, 6.226], [0.281, 6.091, 7.026], [8.356, 10.94, 4.702], [4.796, 0.438, 7.055], [8.992, 1.915, 6.764], [10.376, 5.77, 1.081], [1.928, 2.595, 9.175], [7.954, 7.997, 5.203]]}}, "run_times": ["melt and quench on the learned potential PET-MAD-S 1.6 (with VASP's single points, to correct its pressure), 6 runs (98 to 103 atoms): 3,128 to 3,528 s each on 4 vCPUs (Intel Xeon).", "r²SCAN+rVV10 relaxation in VASP, 6 runs (98 to 103 atoms): 296 to 1,274 s each on 16 vCPUs (AMD EPYC).", "r²SCAN response to a field in VASP, 4 runs (98 to 103 atoms): 672 to 1,428 s each on 16 vCPUs (AMD EPYC, Intel Xeon).", "r²SCAN+rVV10 force constants in VASP, 4 runs (98 to 103 atoms): 378 to 733 s each on 16 vCPUs (AMD EPYC, Intel Xeon).", "r²SCAN+rVV10 elastic constants in VASP, 6 runs (98 to 103 atoms): 547 to 919 s each on 16 vCPUs (AMD EPYC, Intel Xeon).", "HSE06 levels in VASP, 4 runs (98 to 103 atoms): 115 to 235 s each on 16 vCPUs (AMD EPYC, Intel Xeon).", "r²SCAN optical spectrum in VASP, 4 runs (98 to 103 atoms): 503 to 720 s each on 16 vCPUs (AMD EPYC, Intel Xeon).", "r²SCAN response to a field in VASP (again, by damped steps, as the Born charges had missed their sum rule), 3 runs (98 to 103 atoms): 1,131 to 2,804 s each on 16 vCPUs (AMD EPYC)."]}